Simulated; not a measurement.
{"formula": "CaTiO3", "space_group": "Imma", "property": "relaxed structure and formation energy", "method": {"name": "r²SCAN", "program": "dft", "known_error": "On oxides and halides in our tests, it missed measured formation enthalpies by 0.07 eV per atom and volumes by 1% on average. Its competing phases and elements may have used any of our builds. Put on one zero, their energies agreed within 0.13 meV per atom in nine of ten, but about one magnetic run in fifty ended in another state."}, "notes": ["A learned potential took the relaxation's first steps, and DFT finished it. No distortion of lower symmetry was looked for, except any that an order of spins or orbitals brings, so the crystal may be unstable against one.", "The hull is built from a list of measured and predicted phases of these elements, in the same method. Most of those were relaxed by a learned potential and then loosely by DFT, which in a few left the potential's cell as it was.", "In our tests the cohesive energies of 22 transition metals missed by 0.4 eV per atom on average, and a compound carries its elements' errors in proportion.", "A label such as O1 counts that element's sites, in the structure's order.", "The formation energy is relative to fcc Ca, ω-Ti (lower in r²SCAN than its usual form) and O₂ molecules.", "The gap in r²SCAN is typically 20 to 30% too narrow, by our tests."], "structure": {"cell": {"a": 5.422, "b": 7.601, "c": 5.431}, "sites": [["Ca", "4e", 0, 0.25, 0.4881], ["Ti", "4a", 0, 0, 0], ["O", "4e", 0, 0.25, 0.9159], ["O", "8g", 0.25, 0.0456, 0.25]], "relaxed_in": "r²SCAN", "before_relaxation": {"source": "a calculated one from the Materials Project", "space_group": "Imma", "cell": {"a": 5.429, "b": 7.614, "c": 5.445}, "sites": [["Ca", "4e", 0, 0.25, 0.4884], ["Ti", "4a", 0, 0, 0], ["O", "4e", 0, 0.25, 0.9166], ["O", "8g", 0.25, 0.0452, 0.25]]}}, "values": {"formation_energy_eV_per_atom": -3.436, "energy_above_hull_meV_per_atom": 12, "cohesive_energy_eV_per_atom": 6.49, "band_gap_eV": 2.64, "gap_is_direct": false, "least_direct_gap_eV": 2.71, "density_g_per_cm3": 4.03, "volume_Å3_per_atom": 11.19, "magnetic_order": "none", "dimensions_of_bonding": 3, "is_polar": false, "nearest_neighbours_Å": {"Ti–O": 1.95, "Ca–O": 2.32}, "neighbours": {"Ca": "11 O (5 at 2.32 to 2.43 and 6 at 2.76 to 2.98 Å) [1 more O at 3.11 Å]", "Ti": "6 O at 1.95 Å [TiO₆ octahedron]", "O1": "2 Ti at 1.95 Å (153° apart) and 3 Ca (1 at 2.32 and 2 at 2.76 Å)", "O2": "2 Ti at 1.95 Å (160° apart) and 4 Ca (2 at 2.43 and 2 at 2.98 Å)"}, "shortest_distances_of_other_pairs_Å": {"Ca–Ti": 3.26, "Ca–Ca": 3.75, "Ti–Ti": 3.8}, "lowest_mixture_of_other_formulas": [{"formula": "Ca4Ti3O10", "space_group": "Pbca", "share_of_atoms": 0.567, "formation_energy_eV_per_atom": -3.415, "structure_is_from": "the Materials Project"}, {"formula": "Ca2Ti3O8", "space_group": "C2/m", "share_of_atoms": 0.433, "formation_energy_eV_per_atom": -3.415, "structure_is_from": "the Materials Project"}], "energy_above_that_mixture_meV_per_atom": -21}, "measured": ["Measured on CaTiO3 (Pnma): band gap 3.5 eV (approximate value).", "Measured on CaTiO3 (Pnma): band gap 3.4 eV (single crystal).", "Measured on CaTiO3 (Pnma): band gap 3.62 eV.", "Measured on CaTiO3 (perovskite, Pnma): density 4 g/cm³ (approximate).", "Measured on CaTiO3 (Pnma): density 4.1 g/cm³ (293 K).", "Measured on CaTiO3 (orthorhombic, Pnma): density 4.1 g/cm³.", "Measured on CaTiO3 (Pnma): formation enthalpy -1661 kJ/mol (298 K, Kubaschewski's thermochemical tables).", "Measured on CaTiO3 (monoclinic): formation enthalpy -1662 kJ/mol.", "Measured on CaTiO3 (orthorhombic perovskite, Pnma): formation enthalpy -1660.6 kJ/mol (298 K).", "Measured on CaTiO3 (orthorhombic perovskite, Pnma): smallest direct gap 3.5 eV (Gamma-Gamma, approximate).", "Measured on CaTiO3 (Pnma): volume 11.17 Å³/atom (298 K, diffraction).", "Measured on CaTiO3 (Pnma): volume 11.18 Å³/atom (298 K, diffraction)."], "notes_on_the_results": {"notes": ["Through its 11 O, Ca shares faces with 4 Ca and 6 Ti, edges with 2 Ca and 2 Ti, and corners with 10 Ca. Through its 6 O, Ti shares faces with 6 Ca, edges with 2 Ca, and corners with 6 Ti (Ti–O–Ti 153 to 160°).", "The crystal lies 12 meV per atom above another structure of this formula, a measured one (COD 1567488) in space group Pnma. That structure has a formation energy of −3.447 eV per atom and 11.1 Å³ per atom, and is listed with 20 atoms in its primitive cell. On its own mesh of k-points, that structure's gap is 2.8 eV in r²SCAN.", "No moments survive from a start with parallel spins.", "The band gap is indirect, from the zone-boundary point k = (0, 1, 0) to Γ. The least direct gap lies at a point near k = (0, 0.5, 0). Here k is in the reciprocal axes of the conventional cell."]}, "run_times": {"relaxation_and_ground_state": ["The learned potential PET-MAD, first guess at the structure, which DFT may not use (10 atoms): 13 s on 4 vCPUs (Intel Xeon).", "r²SCAN single point, 2 runs (10 atoms): 7 s (72 k-points, spin-polarised) and 12 s (7×7×7 k-mesh) on 4 vCPUs (AMD EPYC).", "r²SCAN relaxation (10 atoms, 72 k-points, 5 steps): 10 s on 4 vCPUs (AMD EPYC).", "r²SCAN single point with band energies, 2 runs (10 atoms, 72 k-points): 6 s (bands at 16 k-points) and 10 s (bands at 96 k-points) on 4 vCPUs (AMD EPYC).", "Together these used 3.9 vCPU-minutes."]}}